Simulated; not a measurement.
{"formula": "LaAu2GaSn", "space_group": "P4/nmm", "property": "surface energy and work function", "of": {"face": "(1 0 0)", "termination": "LaAu2GaSn, with LaAu2GaSn at 2.29 Å beneath it as cut"}, "method": {"name": "r²SCAN on a slab", "program": "dft", "known_error": "In our r²SCAN tests, work functions were 0.2 eV too low on average and up to 0.7 (37 faces of 16 crystals), and five elements' mean surface energies within 21% of measurement; compounds' are untested."}, "notes": ["The surface stress is rough: in our test on one face of a metal, it went from 0.8 to 1.9 N/m with the mesh and the thickness.", "The cut breaks 12.2 La–Au (3.52 to 3.60 Å), 8.1 La–Sn (3.47 Å), 4.1 Au–Au (3.24 Å), 4.1 Au–Ga (2.58 Å), 4.1 Au–Sn (2.75 Å) and 4.1 La–Ga (3.46 Å) bonds per nm², for the two new faces together.", "The slab is bare and stoichiometric. A learned potential (PET-OMat) chose its cut and starting positions, from which r²SCAN relaxed it, with its middle held. A reconstruction may have been missed, and no other thickness was tried.", "The values leave out spin–orbit coupling."], "structure": {"origin_choice": 2, "cell": {"a": 4.577, "c": 10.758}, "sites": [["La", "2c", 0.25, 0.25, 0.2587], ["Au", "2a", 0.75, 0.25, 0], ["Au", "2c", 0.25, 0.25, 0.6117], ["Ga", "2b", 0.75, 0.25, 0.5], ["Sn", "2c", 0.25, 0.25, 0.8588]], "relaxed_in": "r²SCAN", "starting_structure": "a calculated one from the Open Quantum Materials Database", "slab": {"atoms": 30, "thickness_A": 13.7, "surface_cell": {"a": 4.58, "b": 10.76, "gamma": 90.0}}}, "values": {"surface_energy_J_per_m2": 1.03, "work_function_eV": 4.19, "tensile_surface_stress_averaged_over_directions_N_per_m": 2.4, "outer_atoms_move_out_from_slab_middle_A": {"La": -0.19, "Au": {"least": -0.12, "greatest": 0.13}, "Ga": 0.11, "Sn": 0.4}}, "ground_state": {"method": "r²SCAN", "program": "dft", "energy_above_hull_meV_per_atom": 0, "magnetic_order": "none"}, "run_times": {"this_property": ["The learned potential PET-OMat, first guess at the structure, which DFT may not use (10 atoms): 9 s on 4 vCPUs (Intel Xeon).", "The learned potential PET-OMat, screening and relaxations of candidate slabs, 3 runs (at most 112 atoms): from 45 s (1 face) to 5.0 min (13 faces) on 16 vCPUs, summing to 7.5 min.", "r²SCAN relaxation in a fixed cell, 4 runs (cell with vacuum): from 71 s (20 atoms, 36 k-points, 5 steps) to 2.3 min (30 atoms, 32 k-points, 8 steps) on 16 vCPUs, summing to 6.4 min.", "r²SCAN single point, 7 runs: from 12 s (20 atoms, 567 k-points) to 3.3 min (30 atoms, 60 k-points, cell with vacuum) on 16 vCPUs, summing to 6.6 min.", "Together these used 5.5 vCPU-hours.", "These runs were for 4 cuts of its faces together."]}}